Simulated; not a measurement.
{"formula": "MnF3", "space_group": "P4/m", "property": "relaxed structure and formation energy", "method": {"name": "r²SCAN+U (U = 1.7 eV on Mn)", "program": "dft", "known_error": "On oxides and halides with a U in our tests, it missed measured formation enthalpies by 0.03 eV per atom and volumes by 1% on average. Its competing phases and elements may have used any of our builds. Put on one zero, their energies agreed within 0.13 meV per atom in nine of ten, but about one magnetic run in fifty ended in another state."}, "notes": ["A learned potential took the relaxation's first steps, and DFT finished it. No distortion of lower symmetry was looked for, except any that an order of spins or orbitals brings, so the crystal may be unstable against one.", "The hull is built from a list of measured and predicted phases of these elements, in the same method. Most of those were relaxed by a learned potential and then loosely by DFT, which in a few left the potential's cell as it was.", "The energies of the metals with a U, and of O₂, F₂ and Cl₂, each have a shift that is fitted to measured formation enthalpies.", "In our tests on fluorides of Cr and Co, the method favoured the metal's higher valence by about 0.2 eV per metal atom, which bears on the energy above the hull.", "A label such as Mn1 counts that element's sites, in the structure's order.", "The formation energy is relative to Mn's fitted energy and F₂'s fitted energy.", "In our tests on five chlorides and bromides, the gap in r²SCAN with a U was up to 1.5 eV too narrow. We have tested no fluoride, whose gap may be several eV too narrow.", "r²SCAN+U can choose the wrong magnetic order, or give one to a crystal that really has none.", "With a U, an order of the d orbitals can distort a crystal far more than it really does."], "caution": "Some of these results are doubtful; see the notes after them.", "structure": {"cell": {"a": 12.418, "c": 3.824}, "sites": [["Mn", "2e", 0, 0.5, 0], ["Mn", "4j", 0.0769, 0.2076, 0], ["Mn", "4j", 0.2923, 0.4234, 0], ["F", "2f", 0, 0.5, 0.5], ["F", "4j", 0.0032, 0.6468, 0], ["F", "4j", 0.0563, 0.8554, 0], ["F", "4j", 0.1633, 0.4938, 0], ["F", "4j", 0.2077, 0.2769, 0], ["F", "4j", 0.3609, 0.5751, 0], ["F", "4k", 0.0777, 0.2081, 0.5], ["F", "4k", 0.2915, 0.4215, 0.5]], "relaxed_in": "r²SCAN+U (U = 1.7 eV on Mn)", "before_relaxation": {"source": "a calculated one from the Materials Project", "space_group": "P4/mbm", "cell": {"a": 12.485, "c": 3.907}, "sites": [["Mn", "2c", 0, 0.5, 0.5], ["Mn", "8j", 0.0778, 0.2076, 0.5], ["F", "2d", 0, 0.5, 0], ["F", "4h", 0.2837, 0.7837, 0.5], ["F", "8i", 0.079, 0.2083, 0], ["F", "8j", 0.0019, 0.3464, 0.5], ["F", "8j", 0.0612, 0.8559, 0.5]]}}, "values": {"formation_energy_eV_per_atom": -2.755, "energy_above_hull_meV_per_atom": 19, "band_gap_eV": 0.17, "gap_is_direct": false, "least_direct_gap_eV": 1.52, "density_g_per_cm3": 3.15, "volume_Å3_per_atom": 14.74, "magnetic_order": "ferromagnetic", "kind_of_order_is_decided_in_this_method": true, "net_moment_μB_per_formula_unit": 4.0, "dimensions_of_bonding": 3, "is_polar": false, "nearest_neighbours_Å": {"Mn–F": 1.82}, "neighbours": {"Mn1, Mn2 and Mn3": "6 F at 1.82 to 2.10 Å [MnF₆ octahedron, uneven bonds, angles 86 to 95°]", "F1, F7 and F8": "2 Mn at 1.91 Å (178 to 180° apart)", "F2 and F5": "2 Mn (1 at 1.82 to 1.84 and 1 at 2.06 to 2.10 Å) (148 to 150° apart)", "F3 and F6": "2 Mn (1 at 1.82 to 1.83 and 1 at 2.06 to 2.07 Å) (179° apart)", "F4": "2 Mn at 1.82 and 2.03 Å (154° apart)"}, "shortest_distances_of_other_pairs_Å": {"Mn–Mn": 3.75}, "lowest_mixture_of_other_formulas": [{"formula": "Mn2F7", "space_group": "P2_1", "share_of_atoms": 0.562, "formation_energy_eV_per_atom": -2.565, "structure_is_from": "the Materials Project"}, {"formula": "Mn2F5", "space_group": "P-1", "share_of_atoms": 0.438, "formation_energy_eV_per_atom": -2.855, "structure_is_from": "our own calculations"}], "energy_above_that_mixture_meV_per_atom": -63}, "measured": ["Measured on MnF3 (triclinic, distorted rhombohedral, P-1): density 3.66 g/cm³ (powder, X-ray diffraction).", "Measured on MnF3 (C2/c): formation enthalpy -1071.1 kJ/mol (298 K).", "Measured on MnF3 (C2/c): formation enthalpy -1071 kJ/mol (298.15 K).", "Measured on MnF3 (C2/c): volume 12.55 Å³/atom (diffraction)."], "notes_on_the_results": {"notes": ["The crystal's relaxation began in space group P4/mbm with 40 atoms in the primitive cell, and didn't keep that symmetry.", "Through its 6 F, each Mn shares corners with 6 Mn (Mn–F–Mn 148 to 180°).", "The crystal lies 19 meV per atom above another structure of this formula, a measured one (COD 2310706) in space group C2/c. That structure has a formation energy of −2.774 eV per atom and 12.6 Å³ per atom, and is listed with 8 atoms in its primitive cell. On its own mesh of k-points, that structure's gap is 0.8 eV in r²SCAN+U (a full calculation may find another magnetic order, and a gap that differs by about 1 eV).", "Occupations of the d shells' natural orbitals, out of 1 for each spin, with U = 1.7 eV on Mn: Mn1, majority 0.99 × 3, 0.95, 0.39 and minority 0.19, 0.12, 0.08, 0.07, 0.05; Mn3, majority 0.99 × 3, 0.95, 0.40 and minority 0.19, 0.11, 0.08, 0.07, 0.05; Mn2, majority 0.99 × 3, 0.95, 0.39 and minority 0.19, 0.11, 0.08, 0.07, 0.05.", "The electrons with a U may settle in several states, and this is the lowest that a search found in this cell. The orbitals with a U have less symmetry than the starting structure, and the atoms were free to follow.", "The band gap is indirect, from R to Γ. Both edges of the gap belong to the majority spin. The least direct gap within one spin lies at a point near k = (0, 0, 0.13). Here k is in the reciprocal axes of the conventional cell."]}, "run_times": {"relaxation_and_ground_state": ["The learned potential PET-OMat, first guess at the structure, which DFT may not use (40 atoms): 10 s on 4 vCPUs (AMD EPYC).", "r²SCAN+U single point, 4 runs (40 atoms, spin-polarised): from 35 s (12 k-points, light settings) to 88 s (16 k-points) on 4 vCPUs (Intel Xeon), summing to 4.0 min.", "r²SCAN+U single point, 43 runs (spin-polarised): from 14 s (40 atoms, 20 k-points, light settings) to 9.1 min (160 atoms, 54 k-points) on 16 vCPUs (Intel Xeon), summing to 38 min.", "r²SCAN+U search for the lowest filling of the orbitals, 3 runs (40 atoms, 4 k-points, spin-polarised, light settings): 62 s to 6.6 min each on 4 vCPUs (Intel Xeon), summing to 9.2 min.", "r²SCAN+U relaxation, 17 runs (spin-polarised): from 27 s (40 atoms, 32 k-points, 2 steps) to 8.7 min (160 atoms, 3×3×3 k-mesh, 9 steps) on 16 vCPUs (Intel Xeon), summing to 49 min.", "r²SCAN+U single point with band energies, 2 runs (40 atoms, 144 k-points, spin-polarised): 81 s (bands at 24 k-points) and 2.5 min (bands at 55 k-points) on 16 vCPUs (Intel Xeon).", "Together these used 25 vCPU-hours."]}}